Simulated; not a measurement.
{"formula": "C10H13N3O3", "space_group": "P-1", "property": "Bader charges", "method": {"name": "r²SCAN+rVV10, with Bader's analysis of the density", "program": "our DFT code", "known_error": "In our tests on over 100 crystals, our DFT code's and VASP's mean charges of an element differed by 0.01 e in the median, and by about 0.3 e at most, in perchlorates, where our DFT code's match a calculation with all the electrons."}, "notes": ["Sites are numbered by element in the order of the structure's list, and are given only where an element's atoms differ by 0.05 e or more.", "A Bader charge is not an oxidation state: in a salt it's usually smaller, and in an alloy it also counts how the atoms share the space.", "Our own script averages the atoms' charges, and gives any maximum of the density on a bond between two like atoms of a non-metal or metalloid to those atoms."], "caution": "The crystal's structure or ground state is in some doubt; see the notes after the results.", "structure": {"cell": {"a": 6.382, "b": 6.811, "c": 11.317, "alpha": 88.72, "beta": 89.57, "gamma": 88.61}, "sites": [["C", "2i", 0.1523, 0.2109, 0.1716], ["C", "2i", 0.225, 0.4906, 0.6323], ["C", "2i", 0.2354, 0.2929, 0.6705], ["C", "2i", 0.2414, 0.5363, 0.5145], ["C", "2i", 0.2586, 0.1426, 0.5886], ["C", "2i", 0.2568, 0.8752, 0.1299], ["C", "2i", 0.2702, 0.3865, 0.4302], ["C", "2i", 0.2746, 0.1873, 0.47], ["C", "2i", 0.306, 0.7266, 0.0372], ["C", "2i", 0.3473, 0.3006, 0.2245], ["H", "2i", 0.0566, 0.1476, 0.2426], ["H", "2i", 0.0584, 0.3237, 0.1252], ["H", "2i", 0.1979, 0.6057, 0.0476], ["H", "2i", 0.2103, 0.0861, 0.0019], ["H", "2i", 0.2059, 0.6039, 0.6973], ["H", "2i", 0.2349, 0.6879, 0.483], ["H", "2i", 0.2627, -0.0085, 0.6202], ["H", "2i", 0.2845, 0.5842, 0.2916], ["H", "2i", 0.2927, 0.7881, 0.948], ["H", "2i", 0.2886, 0.0698, 0.4071], ["H", "2i", 0.4343, 0.3792, 0.1559], ["H", "2i", 0.4504, 0.1825, 0.2589], ["H", "2i", 0.4652, 0.6682, 0.0506], ["O", "2i", 0.1937, 0.3789, 0.8643], ["O", "2i", 0.2468, 0.0707, 0.8256], ["O", "2i", 0.259, 0.8317, 0.2372], ["N", "2i", 0.2079, 0.0573, 0.0905], ["N", "2i", 0.2242, 0.2456, 0.7919], ["N", "2i", 0.2948, 0.4378, 0.316]], "relaxed_in": "r²SCAN+rVV10", "starting_structure": "a measured one from the Crystallography Open Database"}, "values": {"mean_charges_e": {"C": 0.31, "H": 0.13, "O": -0.79, "N": -0.8}, "charges_of_unlike_sites_e": {"C1": 0.39, "C2": 0.0, "C3": 0.34, "C4": 0.0, "C5": 0.0, "C6": 1.52, "C7": 0.55, "C8": -0.03, "C9": -0.05, "C10": 0.39, "H1": 0.05, "H2": 0.05, "H3": 0.06, "H4": 0.49, "H5": 0.09, "H6": 0.07, "H7": 0.08, "H8": 0.51, "H9": 0.05, "H10": 0.09, "H11": 0.04, "H12": 0.05, "H13": 0.06, "O1": -0.56, "O2": -0.56, "O3": -1.26, "N1": -1.32, "N2": 0.23, "N3": -1.32}, "mean_basin_volumes_Å3": {"C": 9.1, "H": 5.6, "O": 16.0, "N": 11.2}}, "ground_state": {"method": "r²SCAN+rVV10", "program": "our DFT code", "energy_above_hull_meV_per_atom": 255, "magnetic_order": "none"}, "notes_on_the_results": {"notes": ["The remaining notes are on the crystal's structure and ground state.", "Its volume ends 8% smaller than in the measured structure from which it began. The calculation leaves out thermal and zero-point expansion.", "In our tests on crystals of molecules, so narrow a gap in r²SCAN+rVV10 was typically 25 to 40% narrower than HSE06's, which may itself be too narrow."]}, "run_times": {"this_property": ["Our DFT code, r²SCAN+rVV10 single point with Bader charges (58 atoms, 90 k-points): 50 s on 16 vCPUs (Intel Xeon)."]}}